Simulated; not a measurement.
{"formula": "Y2B5", "space_group": "P2_1/c", "property": "surface energy and work function", "of": {"face": "(0 0 1)", "termination": "half a plane of Y, with B at 0.53 Å beneath it as cut"}, "method": {"name": "r²SCAN on a slab", "program": "dft", "known_error": "In our r²SCAN tests, work functions were 0.2 eV too low on average and up to 0.7 (37 faces of 16 crystals), and five elements' mean surface energies within 21% of measurement; compounds' are untested."}, "notes": ["The surface stress is rough: in our test on one face of a metal, it went from 0.8 to 1.9 N/m with the mesh and the thickness.", "The cut leaves half of one plane on each side, and a face that ends in a whole plane can have very different values.", "The cut breaks 43.7 Y–B (2.60 to 2.99 Å), 13.9 Y–Y (3.62 to 3.68 Å) and 4.0 B–B (1.73 Å) bonds per nm², for the two new faces together.", "The slab is bare and stoichiometric. A learned potential (PET-OMat) chose its cut and starting positions, from which r²SCAN relaxed it. A reconstruction may have been missed, and no other thickness was tried."], "values": {"surface_energy_J_per_m2": 2.2, "work_function_eV": 3.04, "tensile_surface_stress_averaged_over_directions_N_per_m": 1.3, "outer_atoms_move_out_from_slab_middle_A": {"Y": -0.07}}, "structure": {"cell": {"a": 7.09, "b": 7.105, "c": 7.13, "beta": 103.27}, "sites": [["Y", "4e", 0.2312, 0.1922, 0.1255], ["Y", "4e", 0.2415, 0.6853, 0.2532], ["B", "4e", 0.0742, 0.5103, 0.9248], ["B", "4e", 0.3141, 0.5018, 0.9592], ["B", "4e", 0.4964, 0.1733, 0.4605], ["B", "4e", 0.4965, 0.5383, 0.8262], ["B", "4e", 0.5015, 0.0898, 0.9105]], "relaxed_in": "r²SCAN", "starting_structure": "a guess, made by putting other elements into another crystal's structure, and relaxing or resizing it with learned potentials", "slab": {"atoms": 112, "thickness_A": 13.9, "surface_cell": {"a": 7.11, "b": 14.18, "gamma": 90.0}}}, "ground_state": {"method": "r²SCAN", "program": "dft", "energy_above_hull_meV_per_atom": 0, "magnetic_order": "none"}, "notes_on_the_results": {"notes": ["Another cut of this face gives 2.24 J/m², as the mean of its two sides.", "Another cut of this face gives 2.22 J/m²."]}, "run_times": {"this_property": ["The learned potential PET-OMat, first guess at the structure, which DFT may not use (28 atoms): 13 s on 4 vCPUs (AMD EPYC).", "The learned potential PET-OMat, screening and relaxations of candidate slabs, 3 runs (at most 112 atoms): from 2.2 min (1 face) to 5.9 min (12 faces) on 16 vCPUs (AMD EPYC), summing to 10 min.", "r²SCAN relaxation in a fixed cell, 5 runs (cell with vacuum): from 78 s (56 atoms, 36 k-points, 6 steps) to 2.4 min (112 atoms, 18 k-points, 7 steps) on 16 vCPUs (AMD EPYC), summing to 8.3 min.", "r²SCAN single point, 9 runs: from 33 s (28 atoms, 640 k-points) to 2.1 min (112 atoms, 32 k-points, cell with vacuum) on 16 vCPUs (AMD EPYC), summing to 11 min.", "Together these used 7.9 vCPU-hours.", "These runs were for 5 cuts of its faces together."]}}